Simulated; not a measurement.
{"formula": "Tb(HCO2)3", "space_group": "R3m", "property": "Pockels effect", "method": {"name": "r²SCAN perturbation theory for χ⁽²⁾, the Raman tensors, the Born charges and the vibrations at Γ, in a clamped cell at 0 K and at low optical frequency", "program": "Our DFT code, with our own scripts for combining those by Veithen, Gonze and Ghosez's formula", "known_error": "In our tests on ten bulk crystals with gaps over 1.5 eV in r²SCAN, a main entry was typically 16% from the measured one and 0.6 to 1.3 times it, but three or four times off against films of AlN and GaN, and other entries were rougher."}, "notes": ["r is in Voigt's notation, with x along a and z along c. Symmetry gives the entries that aren't listed, and all change sign in the inverted crystal.", "Each largest value is over all polarisations of the light and directions of the field. The field's sense, which isn't given, is the one that makes r positive, and its parts' signs follow that.", "A field E changes the refractive index n by −n³rE/2.", "The tests that give the known error had no compound of Tb.", "The remaining notes are on the crystal's structure and ground state.", "Tb is calculated as trivalent, with its 4f electrons held in the core, so their moment and levels are left out. Its PAW file is pslibrary's, regenerated with an added f projector that was set by agreement with VASP.", "Tb's filled 4f level can really lie above the anions' bands, and narrow the gap greatly.", "The gap in r²SCAN is usually too narrow, unless a real 4f level lies inside it."], "caution": "Some of these results are doubtful; see the notes after them.", "structure": {"cell": {"a": 10.377, "c": 3.968}, "sites": [["Tb", "3a", 0, 0, 0], ["H", "9b", 0.1614, 0.8386, 0.4752], ["C", "9b", 0.1797, 0.8203, 0.212], ["O", "9b", 0.1317, 0.8683, 0.9836], ["O", "9b", 0.2493, 0.7507, 0.1608]], "relaxed_in": "r²SCAN", "starting_structure": "a calculated one from the Materials Project"}, "values": {"largest_r_pm_per_V": 3.07, "largest_n3r_pm_per_V": 15.8, "largest_n3r_over_the_permittivity_along_the_field_pm_per_V": 2.11, "of_the_largest_r": {"light_polarised": "at θ = 66° from z and φ = −30° from x", "field": "at θ = 83° from z and φ = −30° from x", "electrons_part_pm_per_V": 0.72, "ions_part_pm_per_V": 2.36, "clamped_permittivity_along_the_field": 7.49, "vibrations_that_give_most": [{"frequency_cm-1": 232, "part_pm_per_V": 1.58, "kinetic_energy": "53% on O, 19% on C and 19% on Tb"}, {"frequency_cm-1": 178, "part_pm_per_V": 0.37, "kinetic_energy": "44% on O, 30% on C and 22% on H"}]}, "r_pm_per_V": {"r22": -2.38, "r51": -1.43, "r33": 1.04, "r13": -0.68}, "electrons_parts_pm_per_V": {"r22": -0.95, "r51": 0.08, "r33": 0.26, "r13": 0.08}, "ions_parts_pm_per_V": {"r22": -1.43, "r51": -1.51, "r33": 0.77, "r13": -0.76}, "refractive_indices_for_light_polarised": {"across c": 1.727, "along c": 1.712}}, "ground_state": {"method": "r²SCAN", "program": "our DFT code", "energy_above_hull_meV_per_atom": 128, "magnetic_order_without_4f_moments": "none"}, "notes_on_the_results": {"notes": ["The electrons' response keeps r²SCAN's own gap, which is about 4.6 eV on its k-mesh, though a mesh can miss the band edges. The cell is clamped, as above its acoustic resonances, so the part that a piezoelectric strain adds is left out.", "The product n³r is largest for about the same light and field as r.", "The ratio of n³r to the clamped permittivity along the field is largest for about the same light and field as r.", "The k-points, the basis and the real-space grids leave an error of up to about 7% of the largest entry of χ⁽²⁾ or of the Raman tensors. That is the program's own bound, whose part from the k-points was 2 to 25 times the true error in our tests."]}, "run_times": {"this_property": ["Our DFT code, r²SCAN DFPT Raman tensors and χ⁽²⁾ with their ground state (13 atoms, 4×4×4 k-mesh, 4×4×4 k-mesh for the field's response in a reduced basis): 2.0 min on 16 vCPUs (AMD EPYC).", "Our DFT code, r²SCAN DFPT Γ-point phonons, permittivity and Born charges with their ground state (13 atoms, 112 k-points): 75 s on 16 vCPUs (AMD EPYC).", "Together these used 53 vCPU-minutes."]}}